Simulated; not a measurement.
{"material": "Ru on AlP(001)", "family": "semiconductors under one contact", "design": {"semiconductor": "AlP", "face": "(001)", "contact": "Ru"}, "name": "Ru on AlP(001)", "semiconductor": "AlP", "semiconductor_face": "(001)", "contact": "Ru", "contact_structure": "hcp", "contact_space_group": "P6_3/mmc", "spin": "none, so any magnetic order is left out", "terminating_element": null, "segregated_element": null, "method": "Periodic cells of alternating semiconductor and contact, each with two interfaces and its own orientation of the contact, which takes the strain. The learned potential PET-MAD chose each cell's endings and arrangement. Our DFT code then relaxed all but the semiconductor's middle in r²SCAN (PAW, 480 eV). A barrier joins r²SCAN's Fermi level to the bulk's HSE06 band edges through the electrostatic potential in that middle, with spin–orbit coupling in the valence edge. It and the interface energy are means of the cell's two interfaces. The interface energy is against the bulk semiconductor and the strained contact, whose strain energy is the learned potential's, at the chemical potentials given, which are in the middle of any range that is left free, and against the pure element for any added atoms. That with no reservoir has each cell at the potentials that favour it least, of those that the two crystals allow. A relaxation has settled once its forces are under 0.12 eV/Å and the next step promises under 0.03 eV, or once they are under 0.35 eV/Å and two steps have gained under 0.03 eV.", "check_against_measurements": {"summary": "The calculated electron barriers were compared with 84 published values, for cleanly laid metals and a few silicides on 16 semiconductors, and their difference between two semiconductors under one contact was 0.42 eV off (root mean square), or 0.38 eV without two partly finished cases. Diamond, SiC, GaN and ZnO were then set aside, as their barriers had been 0.6 to 1.2 eV off in separate checks of changing the contact, and on the other eleven it was 0.30 eV off, against 0.58 eV for predicting none, with barriers that were 0.16 eV too low on average, and nearly 0.4 eV on ZnS, ZnTe and CdTe. The difference between two contacts on one III–V crystal was worse than predicting none, and so was that between two nitrides or other such compounds on Si or Ge. On Ge, counting a later comparison, six of the seven contacts that were calculated under 0.35 eV measure 0.49 to 0.60. The ordered alloys, InAs, GaSb, AlSb, AlP, BP, BAs, BeTe, CdSe, the polar faces of CdS, compound contacts on any of these but Si and Ge, hole barriers, interface energies and the effect of changing the face are unchecked.", "properties": {"electron barrier": {"bar": "missed, with an error in a change of 0.42 eV, against a bar of 0.40 and 1.50 for predicting no change, once two partly finished cases are counted", "least_change_taken_as_resolved": "0.45 eV"}}, "failed": {"a barrier's change between two contacts on one III–V crystal": "an error in a change of 0.22 eV, against a bar of 0.40 and 0.17 for predicting no change", "a barrier's change between two nitrides or other such compounds on Si or Ge": "an error in a change of 0.36 eV, against a bar of 0.40 and 0.26 for predicting no change"}}, "notes": ["every interface is clean and at 0 K; the search lets the outer 3 to 4 Å of each crystal mix, which for a reactive metal can take up most or all of the contact, as that may be only 11 Å thick", "the search is short and can miss the lowest arrangement, and the barriers have no image lowering or band bending", "the k-mesh is shifted to leave out the zone's centre, so states at a band's very edge aren't sampled; a negative barrier means that the Fermi level lies in the band, and its size is rough", "VASP supplied the band edges' small steps from the k-mesh to the true extrema, and the spin–orbit shift"], "caution": "Some of these results are doubtful; see the notes after them.", "electron_barrier_eV": 0.78, "hole_barrier_eV": 1.48, "hse06_band_gap_eV": 2.26, "interface_energy_J_per_m2": 1.28, "interface_energy_with_no_reservoir_J_per_m2": 1.63, "values_are": "means over the cells", "cells_without_a_result": 0, "barrier_standard_error_eV": 0.26, "barrier_standard_error_is": "from the difference between a cell's two interfaces", "chemical_potentials_against_the_elements_eV": {"Al": -0.75, "P": -0.75, "Ru": 0.0}, "cells": [{"contact_face": "(0001)", "contact_strains_percent": [1.2, -2.6], "area_angstrom2": 74.9, "formula": "Al40P46Ru95", "electron_barrier_eV": 0.63, "hole_barrier_eV": 1.63, "interface_energy_J_per_m2": 1.44, "depth_of_the_deepest_atom_whose_bonding_differs_from_the_bulks_angstrom": 3.9, "k_mesh": [6, 2, 1], "largest_force_eV_per_angstrom": 0.118, "relaxation_settled": true, "thickest_mixed_layer_angstrom": 0.8, "contact_atoms": 95, "contact_atoms_over_3.6_angstrom_from_the_semiconductors": 68, "structure_from_the_learned_potential": {"lattice_angstrom": [[3.869, 3.869, 0.0], [-11.608, 7.738, 0.0], [3.443, -2.778, 40.057]], "species": ["Ru", "Ru", "Ru", "Ru", "Ru", "Ru", "Ru", "Ru", "Ru", "Ru", "Ru", "Ru", "Ru", "Ru", "Ru", "Ru", "Ru", "Ru", "Ru", "Ru", "Ru", "Ru", "Ru", "Ru", "P", "P", "P", "P", "P", "Ru", "Al", "Al", "Al", "Al", "Al", "P", "P", "P", "P", "P", "Al", "Al", "Al", "Al", "Al", "P", "P", "P", "P", "P", "Al", "Al", "Al", "Al", "Al", "P", "P", "P", "P", "P", "Al", "Al", "Al", "Al", "Al", "P", "P", "P", "P", "P", "Al", "Al", "Al", "Al", "Al", "P", "P", "P", "P", "P", "Al", "Al", "Al", "Al", "Al", "P", "P", "P", "P", "P", "Al", "Al", "Al", "Al", "Al", "P", "P", "P", "P", "P", "Al", "Al", "Al", "Al", "Al", "P", "P", "P", "P", "P", "Ru", "Ru", "Ru", "Ru", "Ru", "Ru", "Ru", "Ru", "Ru", "Ru", "P", "Ru", "Ru", "Ru", "Ru", "Ru", "Ru", "Ru", "Ru", "Ru", "Ru", "Ru", "Ru", "Ru", "Ru", "Ru", "Ru", "Ru", "Ru", "Ru", "Ru", "Ru", "Ru", "Ru", "Ru", "Ru", "Ru", "Ru", "Ru", "Ru", "Ru", "Ru", "Ru", "Ru", "Ru", "Ru", "Ru", "Ru", "Ru", "Ru", "Ru", "Ru", "Ru", "Ru", "Ru", "Ru", "Ru", "Ru", "Ru", "Ru", "Ru", "Ru", "Ru", "Ru", "Ru", "Ru", "Ru", "Ru", "Ru", "Ru", "Ru"], "cartesian_positions_angstrom": [[-1.528, 3.602, -14.187], [-4.743, 6.783, -14.108], [-4.117, 4.182, -14.13], [-2.136, 6.168, -14.116], [-7.977, 10.012, -14.084], [-7.3, 7.419, -14.1], [-5.358, 9.37, -14.1], [-0.871, 0.957, -14.112], [1.12, 2.939, -14.105], [0.428, 5.501, -14.11], [-9.917, 8.121, -14.055], [-6.667, 4.863, -14.043], [-0.408, 2.509, -12.15], [-6.854, 8.916, -12.062], [-3.577, 5.626, -12.046], [-8.771, 7.001, -12.052], [-2.956, 3.183, -12.015], [1.524, 4.427, -12.011], [-1.074, 5.037, -12.008], [-5.524, 3.773, -11.965], [-4.265, 8.308, -11.881], [-11.385, 7.67, -11.8], [-6.234, 6.358, -11.841], [-9.487, 9.597, -11.748], [0.291, 5.703, -10.262], [-4.423, 6.633, -10.259], [-7.725, 9.895, -10.197], [0.163, 1.584, -10.179], [-7.935, 5.965, -10.163], [-4.094, 4.176, -9.704], [-2.061, 5.817, -9.501], [-9.606, 9.66, -8.79], [-1.765, 1.865, -8.792], [-6.045, 5.805, -8.786], [-5.896, 9.686, -8.728], [-1.957, 3.962, -7.716], [-1.888, 7.596, -7.702], [1.926, 3.838, -7.433], [-5.842, 7.728, -7.432], [-9.667, 7.753, -7.422], [-11.616, 7.74, -6.097], [-3.83, 7.725, -6.179], [-7.746, 7.742, -6.077], [-0.071, 3.887, -6.17], [-3.846, 3.862, -6.23], [0.0, 1.935, -4.788], [-7.738, 5.804, -4.788], [-7.738, 9.673, -4.788], [0.0, 5.804, -4.788], [-3.869, 5.804, -4.788], [-5.804, 9.673, -3.42], [-1.935, 5.804, -3.42], [-5.804, 5.804, -3.42], [-9.673, 9.673, -3.42], [-1.935, 1.935, -3.42], [-9.673, 7.738, -2.052], [-5.804, 3.869, -2.052], [-5.804, 7.738, -2.052], [1.935, 3.869, -2.052], [-1.935, 3.869, -2.052], [-3.869, 7.738, -0.684], [0.0, 3.869, -0.684], [-3.869, 3.869, -0.684], [-7.738, 7.738, -0.684], [0.0, 0.0, -0.684], [-7.738, 5.804, 0.684], [0.0, 5.804, 0.684], [-3.869, 5.804, 0.684], [-7.738, 9.673, 0.684], [0.0, 1.935, 0.684], [-1.935, 5.804, 2.052], [-9.673, 9.673, 2.052], [-1.935, 1.935, 2.052], [-5.804, 5.804, 2.052], [-5.804, 9.673, 2.052], [-5.804, 3.869, 3.42], [1.935, 3.869, 3.42], [-1.935, 3.869, 3.42], [-5.804, 7.738, 3.42], [-9.673, 7.738, 3.42], [0.0, 3.869, 4.788], [-7.738, 7.738, 4.788], [0.0, 0.0, 4.788], [-3.869, 3.869, 4.788], [-3.869, 7.738, 4.788], [0.003, 5.81, 6.178], [-7.75, 9.675, 6.16], [-0.003, 1.934, 6.164], [-3.856, 5.801, 6.172], [-7.742, 5.798, 6.154], [-5.811, 9.679, 7.506], [-5.805, 5.791, 7.508], [-9.682, 9.651, 7.529], [-1.925, 1.958, 7.538], [-1.926, 5.801, 7.554], [-5.853, 7.737, 8.851], [1.93, 3.866, 8.866], [-5.794, 3.882, 8.919], [-9.656, 7.712, 8.921], [-1.903, 3.878, 8.967], [-3.929, 7.791, 10.187], [-7.762, 11.508, 10.227], [-7.722, 7.711, 10.298], [-3.862, 3.874, 10.296], [0.063, 3.901, 10.307], [-4.019, 5.943, 11.652], [0.137, 1.745, 11.691], [-7.912, 5.746, 11.727], [-7.776, 9.641, 11.76], [-0.033, 5.885, 11.822], [0.579, 3.754, 12.758], [-1.792, 2.146, 12.848], [-3.771, 4.122, 12.908], [-2.078, 6.488, 12.954], [-7.325, 7.743, 12.974], [-5.826, 10.156, 13.052], [3.31, 3.706, 13.077], [-6.064, 5.417, 13.014], [-4.614, 7.663, 13.023], [-9.706, 8.98, 13.109], [-1.511, 4.292, 13.539], [-5.379, 4.173, 15.154], [-6.017, 6.855, 15.162], [1.743, 4.818, 15.158], [-3.497, 6.138, 15.142], [-8.645, 7.502, 15.223], [-9.199, 10.112, 15.301], [-6.704, 9.339, 15.281], [-4.045, 8.857, 15.199], [-0.218, 2.878, 15.263], [-0.826, 5.575, 15.292], [-11.154, 8.091, 15.333], [-2.82, 3.526, 15.342], [-5.171, 9.833, 17.347], [-6.434, 5.316, 17.341], [-7.119, 7.857, 17.384], [-4.508, 7.271, 17.308], [-1.982, 6.585, 17.346], [0.65, 5.925, 17.411], [-0.674, 1.422, 17.374], [-3.904, 4.669, 17.351], [-1.276, 4.018, 17.367], [1.271, 3.375, 17.376], [-7.733, 10.462, 17.399], [-9.652, 8.559, 17.417], [-4.068, 8.737, 19.496], [-5.372, 4.207, 19.501], [-5.996, 6.795, 19.496], [-3.439, 6.153, 19.506], [-0.864, 5.512, 19.519], [1.724, 4.856, 19.538], [-11.164, 8.096, 19.526], [-2.789, 3.583, 19.513], [-0.215, 2.924, 19.526], [-9.235, 10.033, 19.535], [-6.646, 9.362, 19.521], [-8.589, 7.433, 19.526], [-5.156, 9.811, 21.665], [-6.452, 5.304, 21.649], [-7.091, 7.876, 21.662], [-4.515, 7.243, 21.652], [-1.944, 6.595, 21.673], [0.632, 5.957, 21.658], [-0.652, 1.438, 21.667], [-3.88, 4.662, 21.666], [-1.299, 4.018, 21.661], [1.276, 3.37, 21.666], [-7.734, 10.462, 21.645], [-9.673, 8.528, 21.662], [-4.063, 8.72, 23.821], [-5.369, 4.227, 23.811], [-6.001, 6.79, 23.806], [-3.432, 6.152, 23.811], [-0.842, 5.505, 23.82], [1.715, 4.872, 23.788], [-11.178, 8.074, 23.784], [-2.786, 3.565, 23.808], [-0.207, 2.928, 23.812], [-9.221, 10.038, 23.778], [-6.654, 9.375, 23.793], [-8.576, 7.438, 23.797]]}, "structure_relaxed_in_r2scan": {"lattice_angstrom": [[3.869, 3.869, 0.0], [-11.608, 7.738, 0.0], [3.412, -2.842, 40.027]], "species": ["Ru", "Ru", "Ru", "Ru", "Ru", "Ru", "Ru", "Ru", "Ru", "Ru", "Ru", "Ru", "Ru", "Ru", "Ru", "Ru", "Ru", "Ru", "Ru", "Ru", "Ru", "Ru", "Ru", "Ru", "P", "P", "P", "P", "P", "Ru", "Al", "Al", "Al", "Al", "Al", "P", "P", "P", "P", "P", "Al", "Al", "Al", "Al", "Al", "P", "P", "P", "P", "P", "Al", "Al", "Al", "Al", "Al", "P", "P", "P", "P", "P", "Al", "Al", "Al", "Al", "Al", "P", "P", "P", "P", "P", "Al", "Al", "Al", "Al", "Al", "P", "P", "P", "P", "P", "Al", "Al", "Al", "Al", "Al", "P", "P", "P", "P", "P", "Al", "Al", "Al", "Al", "Al", "P", "P", "P", "P", "P", "Al", "Al", "Al", "Al", "Al", "P", "P", "P", "P", "P", "Ru", "Ru", "Ru", "Ru", "Ru", "Ru", "Ru", "Ru", "Ru", "Ru", "P", "Ru", "Ru", "Ru", "Ru", "Ru", "Ru", "Ru", "Ru", "Ru", "Ru", "Ru", "Ru", "Ru", "Ru", "Ru", "Ru", "Ru", "Ru", "Ru", "Ru", "Ru", "Ru", "Ru", "Ru", "Ru", "Ru", "Ru", "Ru", "Ru", "Ru", "Ru", "Ru", "Ru", "Ru", "Ru", "Ru", "Ru", "Ru", "Ru", "Ru", "Ru", "Ru", "Ru", "Ru", "Ru", "Ru", "Ru", "Ru", "Ru", "Ru", "Ru", "Ru", "Ru", "Ru", "Ru", "Ru", "Ru", "Ru", "Ru", "Ru"], "cartesian_positions_angstrom": [[-1.467, 3.63, -14.164], [-4.681, 6.825, -14.121], [-4.057, 4.24, -14.126], [-2.088, 6.213, -14.106], [-7.895, 10.062, -14.11], [-7.244, 7.487, -14.096], [-5.322, 9.409, -14.088], [-0.819, 1.02, -14.106], [1.153, 3.004, -14.099], [0.497, 5.556, -14.118], [-9.872, 8.151, -14.09], [-6.626, 4.906, -14.045], [-0.346, 2.559, -12.112], [-6.808, 8.962, -12.038], [-3.524, 5.664, -12.027], [-8.742, 7.058, -12.064], [-2.904, 3.234, -11.996], [1.569, 4.471, -12.0], [-1.008, 5.083, -12.013], [-5.479, 3.83, -12.003], [-4.213, 8.352, -11.901], [-11.331, 7.727, -11.783], [-6.223, 6.39, -11.882], [-9.39, 9.66, -11.992], [0.289, 5.76, -10.241], [-4.476, 6.651, -10.291], [-7.762, 9.934, -10.197], [0.047, 1.587, -10.095], [-7.916, 5.992, -10.165], [-4.14, 4.208, -9.679], [-2.072, 5.677, -9.56], [-9.651, 9.65, -8.824], [-1.829, 1.824, -8.715], [-6.038, 5.808, -8.766], [-5.917, 9.698, -8.768], [-1.958, 3.94, -7.675], [-1.899, 7.56, -7.728], [1.902, 3.789, -7.402], [-5.842, 7.746, -7.443], [-9.665, 7.746, -7.434], [-11.616, 7.737, -6.11], [-3.821, 7.726, -6.206], [-7.749, 7.743, -6.089], [-0.086, 3.883, -6.16], [-3.869, 3.855, -6.238], [0.0, 1.935, -4.788], [-7.738, 5.804, -4.788], [-7.738, 9.673, -4.788], [0.0, 5.804, -4.788], [-3.869, 5.804, -4.788], [-5.804, 9.673, -3.42], [-1.935, 5.804, -3.42], [-5.804, 5.804, -3.42], [-9.673, 9.673, -3.42], [-1.935, 1.935, -3.42], [-9.673, 7.738, -2.052], [-5.804, 3.869, -2.052], [-5.804, 7.738, -2.052], [1.935, 3.869, -2.052], [-1.935, 3.869, -2.052], [-3.869, 7.738, -0.684], [0.0, 3.869, -0.684], [-3.869, 3.869, -0.684], [-7.738, 7.738, -0.684], [0.0, 0.0, -0.684], [-7.738, 5.804, 0.684], [0.0, 5.804, 0.684], [-3.869, 5.804, 0.684], [-7.738, 9.673, 0.684], [0.0, 1.935, 0.684], [-1.935, 5.804, 2.052], [-9.673, 9.673, 2.052], [-1.935, 1.935, 2.052], [-5.804, 5.804, 2.052], [-5.804, 9.673, 2.052], [-5.804, 3.869, 3.42], [1.935, 3.869, 3.42], [-1.935, 3.869, 3.42], [-5.804, 7.738, 3.42], [-9.673, 7.738, 3.42], [0.0, 3.869, 4.788], [-7.738, 7.738, 4.788], [0.0, 0.0, 4.788], [-3.869, 3.869, 4.788], [-3.869, 7.738, 4.788], [-0.006, 5.812, 6.174], [-7.763, 9.675, 6.153], [-0.014, 1.938, 6.158], [-3.864, 5.804, 6.166], [-7.752, 5.799, 6.152], [-5.828, 9.679, 7.509], [-5.814, 5.804, 7.514], [-9.698, 9.662, 7.531], [-1.935, 1.97, 7.544], [-1.938, 5.811, 7.559], [-5.88, 7.746, 8.862], [1.917, 3.879, 8.868], [-5.817, 3.894, 8.915], [-9.695, 7.72, 8.906], [-1.922, 3.891, 8.97], [-3.945, 7.794, 10.181], [-7.779, 11.536, 10.238], [-7.776, 7.723, 10.289], [-3.893, 3.874, 10.294], [0.052, 3.933, 10.299], [-4.016, 5.963, 11.616], [0.144, 1.773, 11.68], [-7.945, 5.753, 11.703], [-7.808, 9.645, 11.732], [-0.047, 5.919, 11.838], [0.553, 3.793, 12.743], [-1.798, 2.173, 12.855], [-3.78, 4.169, 12.94], [-2.07, 6.518, 13.021], [-7.324, 7.767, 13.021], [-5.862, 10.15, 13.021], [3.28, 3.719, 13.057], [-6.096, 5.423, 13.015], [-4.605, 7.654, 13.033], [-9.74, 8.951, 13.114], [-1.51, 4.333, 13.508], [-5.339, 4.167, 15.146], [-6.001, 6.821, 15.152], [1.813, 4.816, 15.118], [-3.454, 6.131, 15.2], [-8.646, 7.435, 15.211], [-9.145, 10.101, 15.295], [-6.63, 9.358, 15.313], [-4.013, 8.815, 15.244], [-0.197, 2.852, 15.256], [-0.802, 5.531, 15.307], [-11.166, 8.046, 15.329], [-2.791, 3.486, 15.324], [-5.131, 9.819, 17.356], [-6.405, 5.301, 17.336], [-7.09, 7.843, 17.369], [-4.495, 7.243, 17.299], [-1.944, 6.578, 17.35], [0.668, 5.916, 17.402], [-0.636, 1.415, 17.372], [-3.86, 4.651, 17.352], [-1.257, 3.989, 17.363], [1.307, 3.353, 17.355], [-7.709, 10.447, 17.393], [-9.637, 8.525, 17.392], [-4.04, 8.718, 19.511], [-5.34, 4.202, 19.469], [-5.98, 6.775, 19.473], [-3.413, 6.139, 19.505], [-0.836, 5.492, 19.509], [1.746, 4.837, 19.483], [-11.135, 8.08, 19.5], [-2.768, 3.558, 19.508], [-0.184, 2.919, 19.52], [-9.218, 10.007, 19.51], [-6.624, 9.347, 19.506], [-8.558, 7.428, 19.496], [-5.137, 9.807, 21.635], [-6.437, 5.293, 21.647], [-7.076, 7.868, 21.668], [-4.498, 7.227, 21.622], [-1.916, 6.587, 21.666], [0.65, 5.94, 21.657], [-0.635, 1.424, 21.644], [-3.858, 4.648, 21.653], [-1.281, 4.003, 21.631], [1.303, 3.359, 21.658], [-7.72, 10.457, 21.622], [-9.66, 8.518, 21.661], [-4.055, 8.708, 23.808], [-5.343, 4.208, 23.788], [-5.98, 6.784, 23.786], [-3.404, 6.136, 23.786], [-0.827, 5.486, 23.816], [1.739, 4.846, 23.751], [-11.154, 8.066, 23.783], [-2.767, 3.555, 23.804], [-0.179, 2.911, 23.81], [-9.198, 10.019, 23.775], [-6.624, 9.367, 23.775], [-8.559, 7.419, 23.781]]}}, {"contact_face": "(10-10)", "contact_strains_percent": [1.2, -3.7], "area_angstrom2": 44.9, "formula": "Al25P27Ru44", "electron_barrier_eV": 0.82, "hole_barrier_eV": 1.44, "interface_energy_J_per_m2": 1.25, "rough_electron_barriers_at_the_semiconductors_upper_and_lower_faces_from_the_field_in_its_middle_eV": [1.51, 0.13], "depth_of_the_deepest_atom_whose_bonding_differs_from_the_bulks_angstrom": 4.2, "k_mesh": [6, 4, 1], "largest_force_eV_per_angstrom": 0.119, "relaxation_settled": true, "thickest_mixed_layer_angstrom": 1.8, "contact_atoms": 44, "contact_atoms_over_3.6_angstrom_from_the_semiconductors": 20, "structure_from_the_learned_potential": {"lattice_angstrom": [[3.869, 3.869, 0.0], [-7.738, 3.869, 0.0], [3.436, -0.625, 35.825]], "species": ["Ru", "Ru", "Ru", "Ru", "Ru", "Ru", "Ru", "Ru", "P", "Ru", "Ru", "P", "Ru", "P", "Ru", "Al", "Al", "Al", "Al", "P", "P", "P", "Al", "Al", "Al", "P", "P", "P", "Al", "Al", "Al", "P", "P", "P", "Al", "Al", "Al", "P", "P", "P", "Al", "Al", "Al", "P", "P", "P", "Al", "Al", "Al", "P", "P", "P", "Al", "Al", "Al", "P", "P", "P", "Al", "Al", "Al", "Ru", "Ru", "P", "P", "Ru", "Ru", "P", "Ru", "Ru", "Ru", "Ru", "Ru", "Ru", "Ru", "Ru", "Ru", "Ru", "Ru", "Ru", "Ru", "Ru", "Ru", "Ru", "Ru", "Ru", "Ru", "Ru", "Ru", "Ru", "Ru", "Ru", "Ru", "Ru", "Ru", "Ru"], "cartesian_positions_angstrom": [[3.318, 3.514, -13.971], [1.409, 1.596, -13.907], [-1.482, 4.536, -13.737], [-3.442, 2.515, -13.724], [-3.923, 4.981, -13.13], [-0.97, 2.05, -13.003], [-5.934, 3.108, -12.936], [0.978, 3.945, -12.781], [3.05, 3.816, -11.733], [-2.494, 3.541, -11.441], [0.954, 1.324, -11.074], [-4.758, 3.998, -11.058], [-0.675, 5.565, -10.978], [-0.3, 3.269, -10.904], [-3.618, 5.999, -10.64], [-2.713, 2.117, -9.288], [0.162, 0.157, -9.091], [-5.439, 5.734, -8.959], [-1.91, 5.663, -8.861], [1.96, 3.962, -7.745], [-1.975, 3.726, -7.539], [-5.757, 3.841, -7.433], [-3.804, 3.869, -6.096], [-0.034, 0.016, -6.13], [-0.014, 3.853, -6.203], [-3.869, 5.804, -4.788], [0.0, 1.935, -4.788], [0.0, 5.804, -4.788], [-1.935, 1.935, -3.42], [-1.935, 5.804, -3.42], [-5.804, 5.804, -3.42], [-1.935, 3.869, -2.052], [-5.804, 3.869, -2.052], [1.935, 3.869, -2.052], [0.0, 0.0, -0.684], [0.0, 3.869, -0.684], [-3.869, 3.869, -0.684], [0.0, 1.935, 0.684], [0.0, 5.804, 0.684], [-3.869, 5.804, 0.684], [-1.935, 5.804, 2.052], [1.935, 1.935, 2.052], [-1.935, 1.935, 2.052], [-5.804, 3.869, 3.42], [1.935, 3.869, 3.42], [-1.935, 3.869, 3.42], [0.0, 3.869, 4.788], [-3.869, 3.869, 4.788], [0.0, 0.0, 4.788], [0.002, 5.793, 6.13], [-3.872, 5.814, 6.13], [0.001, 1.935, 6.211], [-1.935, 5.804, 7.478], [-1.99, 1.86, 7.574], [1.991, 2.013, 7.579], [-5.746, 3.87, 8.785], [-1.993, 3.871, 8.785], [1.937, 3.874, 9.056], [-3.869, 3.867, 10.213], [-6.409, 4.27, 10.97], [-1.337, 3.462, 10.972], [-1.045, 0.911, 11.21], [1.036, 2.954, 11.208], [-4.415, 6.301, 11.401], [0.538, 5.306, 11.4], [-4.831, 2.917, 12.497], [-2.916, 4.822, 12.495], [-0.005, 1.933, 13.017], [-5.405, 5.404, 13.336], [-2.343, 2.332, 13.343], [-3.46, 7.308, 13.348], [-0.417, 4.298, 13.343], [-3.875, 3.868, 14.821], [-1.94, 5.804, 14.854], [0.961, 2.906, 15.057], [-0.97, 0.962, 15.065], [-4.356, 6.268, 15.679], [0.473, 5.335, 15.684], [-6.264, 4.327, 15.739], [-1.479, 3.416, 15.728], [-2.916, 4.842, 17.261], [1.931, 3.864, 17.321], [-4.834, 2.898, 17.275], [-0.003, 1.935, 17.296], [-0.492, 4.344, 18.09], [-3.382, 7.254, 18.078], [-2.423, 2.425, 18.066], [-5.328, 5.32, 18.112], [-1.957, 5.786, 19.627], [-0.968, 0.957, 19.654], [-3.858, 3.883, 19.634], [0.962, 2.902, 19.718], [0.505, 5.317, 20.408], [-6.308, 4.364, 20.428], [-1.456, 3.342, 20.438], [-4.362, 6.319, 20.488]]}, "structure_relaxed_in_r2scan": {"lattice_angstrom": [[3.869, 3.869, 0.0], [-7.738, 3.869, 0.0], [3.444, -0.617, 35.852]], "species": ["Ru", "Ru", "Ru", "Ru", "Ru", "Ru", "Ru", "Ru", "P", "Ru", "Ru", "P", "Ru", "P", "Ru", "Al", "Al", "Al", "Al", "P", "P", "P", "Al", "Al", "Al", "P", "P", "P", "Al", "Al", "Al", "P", "P", "P", "Al", "Al", "Al", "P", "P", "P", "Al", "Al", "Al", "P", "P", "P", "Al", "Al", "Al", "P", "P", "P", "Al", "Al", "Al", "P", "P", "P", "Al", "Al", "Al", "Ru", "Ru", "P", "P", "Ru", "Ru", "P", "Ru", "Ru", "Ru", "Ru", "Ru", "Ru", "Ru", "Ru", "Ru", "Ru", "Ru", "Ru", "Ru", "Ru", "Ru", "Ru", "Ru", "Ru", "Ru", "Ru", "Ru", "Ru", "Ru", "Ru", "Ru", "Ru", "Ru", "Ru"], "cartesian_positions_angstrom": [[3.305, 3.518, -13.986], [1.405, 1.603, -13.919], [-1.486, 4.509, -13.746], [-3.429, 2.543, -13.724], [-3.931, 4.999, -13.123], [-0.983, 2.044, -12.998], [-5.946, 3.081, -12.97], [0.978, 3.986, -12.831], [3.074, 3.79, -11.776], [-2.467, 3.555, -11.457], [0.99, 1.292, -11.067], [-4.729, 3.951, -11.132], [-0.659, 5.538, -11.019], [-0.266, 3.229, -10.925], [-3.678, 5.982, -10.627], [-2.682, 2.14, -9.322], [0.144, 0.133, -9.096], [-5.478, 5.744, -8.934], [-1.919, 5.664, -8.888], [1.945, 3.965, -7.724], [-1.977, 3.73, -7.545], [-5.758, 3.831, -7.428], [-3.802, 3.869, -6.098], [-0.034, 0.015, -6.128], [-0.024, 3.859, -6.2], [-3.869, 5.804, -4.788], [0.0, 1.935, -4.788], [0.0, 5.804, -4.788], [-1.935, 1.935, -3.42], [-1.935, 5.804, -3.42], [-5.804, 5.804, -3.42], [-1.935, 3.869, -2.052], [-5.804, 3.869, -2.052], [1.935, 3.869, -2.052], [0.0, 0.0, -0.684], [0.0, 3.869, -0.684], [-3.869, 3.869, -0.684], [0.0, 1.935, 0.684], [0.0, 5.804, 0.684], [-3.869, 5.804, 0.684], [-1.935, 5.804, 2.052], [1.935, 1.935, 2.052], [-1.935, 1.935, 2.052], [-5.804, 3.869, 3.42], [1.935, 3.869, 3.42], [-1.935, 3.869, 3.42], [0.0, 3.869, 4.788], [-3.869, 3.869, 4.788], [0.0, 0.0, 4.788], [0.005, 5.792, 6.125], [-3.876, 5.816, 6.125], [-0.002, 1.935, 6.201], [-1.936, 5.804, 7.468], [-1.986, 1.841, 7.574], [1.982, 2.03, 7.572], [-5.739, 3.888, 8.746], [-2.004, 3.852, 8.75], [1.932, 3.869, 9.049], [-3.874, 3.882, 10.159], [-6.42, 4.191, 10.926], [-1.332, 3.539, 10.933], [-1.04, 0.932, 11.244], [1.03, 2.934, 11.248], [-4.461, 6.353, 11.439], [0.582, 5.247, 11.444], [-4.803, 2.878, 12.445], [-2.947, 4.852, 12.454], [-0.004, 1.931, 13.075], [-5.392, 5.369, 13.357], [-2.359, 2.357, 13.36], [-3.465, 7.295, 13.366], [-0.417, 4.304, 13.368], [-3.872, 3.866, 14.814], [-1.94, 5.799, 14.826], [0.969, 2.906, 15.062], [-0.978, 0.957, 15.063], [-4.35, 6.266, 15.674], [0.469, 5.334, 15.682], [-6.262, 4.317, 15.734], [-1.483, 3.412, 15.733], [-2.918, 4.841, 17.265], [1.93, 3.862, 17.317], [-4.834, 2.891, 17.285], [0.0, 1.93, 17.304], [-0.494, 4.35, 18.09], [-3.384, 7.24, 18.082], [-2.42, 2.431, 18.078], [-5.327, 5.308, 18.107], [-1.953, 5.787, 19.64], [-0.967, 0.96, 19.666], [-3.867, 3.881, 19.65], [0.955, 2.904, 19.715], [0.516, 5.31, 20.437], [-6.327, 4.367, 20.452], [-1.462, 3.342, 20.462], [-4.365, 6.302, 20.48]]}}, {"contact_face": "(10-10)", "contact_strains_percent": [6.7, 1.5], "area_angstrom2": 74.9, "formula": "Al42P46Ru69", "electron_barrier_eV": 0.89, "hole_barrier_eV": 1.37, "interface_energy_J_per_m2": 1.14, "rough_electron_barriers_at_the_semiconductors_upper_and_lower_faces_from_the_field_in_its_middle_eV": [1.22, 0.55], "depth_of_the_deepest_atom_whose_bonding_differs_from_the_bulks_angstrom": 4.2, "k_mesh": [4, 4, 1], "largest_force_eV_per_angstrom": 0.119, "relaxation_settled": true, "thickest_mixed_layer_angstrom": 2.1, "contact_atoms": 69, "contact_atoms_over_3.6_angstrom_from_the_semiconductors": 36, "structure_from_the_learned_potential": {"lattice_angstrom": [[3.869, 7.738, 0.0], [-7.738, 3.869, 0.0], [1.634, 2.911, 35.752]], "species": ["Ru", "Ru", "Ru", "Ru", "Ru", "Ru", "Ru", "Ru", "Ru", "Ru", "Ru", "Ru", "P", "P", "P", "Ru", "Al", "Ru", "P", "P", "Al", "Ru", "Al", "Al", "Ru", "P", "P", "P", "P", "P", "Al", "Al", "Al", "Al", "Al", "Al", "Al", "P", "P", "P", "P", "P", "Al", "Al", "Al", "Al", "Al", "P", "P", "P", "P", "P", "Al", "Al", "Al", "Al", "Al", "P", "P", "P", "P", "P", "Al", "Al", "Al", "Al", "Al", "P", "P", "P", "P", "P", "Al", "Al", "Al", "Al", "Al", "P", "P", "P", "P", "P", "Al", "Al", "Al", "Al", "Al", "P", "P", "P", "P", "P", "Al", "Al", "Al", "Al", "Al", "P", "P", "Al", "Ru", "Ru", "P", "P", "Ru", "Ru", "Ru", "P", "P", "Ru", "Ru", "Ru", "Ru", "Ru", "Ru", "Ru", "Ru", "Ru", "Ru", "Ru", "Ru", "Ru", "Ru", "Ru", "Ru", "Ru", "Ru", "Ru", "Ru", "Ru", "Ru", "Ru", "Ru", "Ru", "Ru", "Ru", "Ru", "Ru", "Ru", "Ru", "Ru", "Ru", "Ru", "Ru", "Ru", "Ru", "Ru", "Ru", "Ru", "Ru", "Ru", "Ru", "Ru", "Ru", "Ru", "Ru", "Ru"], "cartesian_positions_angstrom": [[-5.97, 8.358, -12.639], [-7.265, 5.796, -12.506], [-4.668, 11.055, -12.592], [-0.789, 9.059, -12.615], [-3.384, 3.846, -12.603], [-2.091, 6.401, -12.61], [0.552, 6.924, -11.741], [-0.813, 4.093, -11.756], [-4.7, 5.932, -11.676], [-3.313, 8.741, -11.923], [-2.143, 1.654, -11.792], [-6.014, 3.548, -11.869], [-5.151, 9.503, -10.829], [-4.284, 2.655, -10.655], [-0.476, 2.035, -10.233], [-2.828, 4.572, -9.924], [-6.268, 7.336, -10.413], [-1.381, 8.26, -9.867], [-0.697, 5.84, -10.199], [-3.042, 6.85, -10.481], [-5.021, 5.296, -9.114], [2.636, 7.634, -9.859], [-2.81, 10.336, -9.496], [-3.051, 1.313, -9.009], [-0.315, 4.02, -8.733], [-2.454, 3.371, -7.872], [-5.918, 3.798, -7.538], [2.008, 7.617, -7.442], [-1.883, 7.994, -7.522], [2.038, 3.475, -7.764], [0.005, 7.755, -6.134], [-4.008, 3.824, -6.151], [-3.873, 7.769, -6.2], [0.029, 0.018, -6.097], [0.053, 3.843, -6.244], [-1.884, 5.766, -7.966], [1.588, 5.649, -8.574], [0.0, 9.673, -4.788], [-3.869, 5.804, -4.788], [-3.869, 9.673, -4.788], [0.0, 1.935, -4.788], [0.0, 5.804, -4.788], [1.935, 5.804, -3.42], [-1.935, 1.935, -3.42], [-1.935, 5.804, -3.42], [-1.935, 9.673, -3.42], [-5.804, 5.804, -3.42], [1.935, 7.738, -2.052], [-1.935, 3.869, -2.052], [-1.935, 7.738, -2.052], [-5.804, 3.869, -2.052], [1.935, 3.869, -2.052], [-3.869, 7.738, -0.684], [0.0, 0.0, -0.684], [0.0, 3.869, -0.684], [0.0, 7.738, -0.684], [-3.869, 3.869, -0.684], [-3.869, 9.673, 0.684], [0.0, 1.935, 0.684], [0.0, 5.804, 0.684], [-3.869, 1.935, 0.684], [-3.869, 5.804, 0.684], [-1.935, 5.804, 2.052], [-1.935, 9.673, 2.052], [-5.804, 5.804, 2.052], [1.935, 5.804, 2.052], [-1.935, 1.935, 2.052], [-1.935, 7.738, 3.42], [-5.804, 3.869, 3.42], [1.935, 3.869, 3.42], [1.935, 7.738, 3.42], [-1.935, 3.869, 3.42], [0.0, 3.869, 4.788], [0.0, 7.738, 4.788], [-3.869, 3.869, 4.788], [-3.869, 7.738, 4.788], [0.0, 0.0, 4.788], [-0.007, 5.795, 6.153], [-3.84, 1.924, 6.164], [-3.911, 5.822, 6.145], [-3.846, 9.656, 6.161], [-0.009, 1.95, 6.172], [-1.977, 5.802, 7.487], [1.943, 5.798, 7.512], [-1.896, 9.646, 7.533], [-5.827, 5.874, 7.556], [-1.92, 1.907, 7.572], [-5.756, 3.896, 8.805], [-2.044, 3.89, 8.9], [1.982, 7.687, 8.919], [-1.884, 7.683, 8.916], [1.911, 3.934, 9.007], [-0.192, 4.455, 10.184], [-3.723, 11.326, 10.208], [0.061, 7.421, 10.338], [-3.968, 3.965, 10.379], [-3.759, 7.752, 10.392], [-0.518, 9.589, 11.581], [-0.368, 1.296, 11.958], [1.43, 3.581, 11.987], [-2.91, 9.806, 12.09], [-4.358, 5.845, 12.107], [-2.112, 5.392, 12.197], [2.46, 6.289, 12.22], [0.193, 5.792, 12.275], [1.351, 8.383, 12.43], [-1.129, 3.314, 12.438], [-5.72, 4.109, 12.702], [-3.588, 7.819, 13.011], [0.892, 2.103, 13.897], [-0.53, 9.437, 13.976], [3.424, 7.42, 14.01], [-3.077, 4.233, 14.055], [2.144, 4.87, 14.138], [-1.739, 6.779, 14.129], [-1.768, 1.963, 14.717], [0.83, 7.222, 14.741], [-0.478, 4.422, 14.732], [-4.379, 6.407, 14.865], [-2.987, 9.118, 14.879], [-5.616, 3.85, 14.941], [2.773, 6.218, 16.351], [-1.054, 8.136, 16.358], [1.424, 3.493, 16.345], [-2.393, 5.435, 16.3], [0.166, 0.995, 16.362], [-3.673, 2.875, 16.349], [0.187, 5.816, 17.002], [-3.685, 7.756, 17.025], [-1.116, 3.218, 17.059], [-4.981, 5.148, 17.111], [1.486, 8.411, 17.074], [-2.39, 10.343, 17.142], [2.112, 4.846, 18.572], [-1.745, 6.782, 18.579], [0.822, 2.263, 18.637], [-3.038, 4.194, 18.636], [3.399, 7.434, 18.648], [-0.448, 9.362, 18.645], [-0.454, 4.551, 19.326], [-4.312, 6.482, 19.336], [-1.754, 1.941, 19.383], [-5.626, 3.862, 19.397], [0.827, 7.092, 19.347], [-3.052, 9.013, 19.361], [1.501, 3.61, 20.901], [-2.37, 5.53, 20.889], [0.2, 1.008, 20.924], [-3.701, 2.881, 20.939], [2.737, 6.086, 20.9], [-1.101, 8.062, 20.917], [-1.094, 3.28, 21.597], [-4.949, 5.238, 21.609], [1.486, 8.364, 21.65], [-2.424, 10.276, 21.633], [0.187, 5.814, 21.64], [-3.686, 7.776, 21.644]]}, "structure_relaxed_in_r2scan": {"lattice_angstrom": [[3.869, 7.738, 0.0], [-7.738, 3.869, 0.0], [1.685, 2.874, 35.742]], "species": ["Ru", "Ru", "Ru", "Ru", "Ru", "Ru", "Ru", "Ru", "Ru", "Ru", "Ru", "Ru", "P", "P", "P", "Ru", "Al", "Ru", "P", "P", "Al", "Ru", "Al", "Al", "Ru", "P", "P", "P", "P", "P", "Al", "Al", "Al", "Al", "Al", "Al", "Al", "P", "P", "P", "P", "P", "Al", "Al", "Al", "Al", "Al", "P", "P", "P", "P", "P", "Al", "Al", "Al", "Al", "Al", "P", "P", "P", "P", "P", "Al", "Al", "Al", "Al", "Al", "P", "P", "P", "P", "P", "Al", "Al", "Al", "Al", "Al", "P", "P", "P", "P", "P", "Al", "Al", "Al", "Al", "Al", "P", "P", "P", "P", "P", "Al", "Al", "Al", "Al", "Al", "P", "P", "Al", "Ru", "Ru", "P", "P", "Ru", "Ru", "Ru", "P", "P", "Ru", "Ru", "Ru", "Ru", "Ru", "Ru", "Ru", "Ru", "Ru", "Ru", "Ru", "Ru", "Ru", "Ru", "Ru", "Ru", "Ru", "Ru", "Ru", "Ru", "Ru", "Ru", "Ru", "Ru", "Ru", "Ru", "Ru", "Ru", "Ru", "Ru", "Ru", "Ru", "Ru", "Ru", "Ru", "Ru", "Ru", "Ru", "Ru", "Ru", "Ru", "Ru", "Ru", "Ru", "Ru", "Ru", "Ru", "Ru"], "cartesian_positions_angstrom": [[-6.003, 8.4, -12.65], [-7.307, 5.811, -12.557], [-4.694, 11.074, -12.623], [-0.837, 9.096, -12.589], [-3.44, 3.869, -12.63], [-2.103, 6.456, -12.61], [0.534, 6.944, -11.758], [-0.838, 4.14, -11.787], [-4.73, 6.001, -11.704], [-3.37, 8.768, -11.888], [-2.178, 1.713, -11.814], [-6.058, 3.583, -11.778], [-5.226, 9.552, -10.848], [-4.265, 2.635, -10.65], [-0.445, 2.021, -10.331], [-2.837, 4.559, -9.937], [-6.296, 7.38, -10.447], [-1.383, 8.224, -9.872], [-0.644, 5.841, -10.192], [-3.01, 6.806, -10.51], [-5.113, 5.267, -9.199], [2.749, 7.629, -9.828], [-2.775, 10.275, -9.42], [-3.009, 1.285, -9.035], [-0.3, 4.04, -8.751], [-2.438, 3.349, -7.898], [-5.883, 3.805, -7.52], [1.984, 7.595, -7.424], [-1.908, 8.016, -7.519], [2.018, 3.45, -7.741], [-0.016, 7.753, -6.135], [-3.978, 3.82, -6.153], [-3.89, 7.771, -6.193], [0.027, 0.018, -6.11], [0.043, 3.849, -6.247], [-1.899, 5.803, -8.016], [1.678, 5.624, -8.56], [0.0, 9.673, -4.788], [-3.869, 5.804, -4.788], [-3.869, 9.673, -4.788], [0.0, 1.935, -4.788], [0.0, 5.804, -4.788], [1.935, 5.804, -3.42], [-1.935, 1.935, -3.42], [-1.935, 5.804, -3.42], [-1.935, 9.673, -3.42], [-5.804, 5.804, -3.42], [1.935, 7.738, -2.052], [-1.935, 3.869, -2.052], [-1.935, 7.738, -2.052], [-5.804, 3.869, -2.052], [1.935, 3.869, -2.052], [-3.869, 7.738, -0.684], [0.0, 0.0, -0.684], [0.0, 3.869, -0.684], [0.0, 7.738, -0.684], [-3.869, 3.869, -0.684], [-3.869, 9.673, 0.684], [0.0, 1.935, 0.684], [0.0, 5.804, 0.684], [-3.869, 1.935, 0.684], [-3.869, 5.804, 0.684], [-1.935, 5.804, 2.052], [-1.935, 9.673, 2.052], [-5.804, 5.804, 2.052], [1.935, 5.804, 2.052], [-1.935, 1.935, 2.052], [-1.935, 7.738, 3.42], [-5.804, 3.869, 3.42], [1.935, 3.869, 3.42], [1.935, 7.738, 3.42], [-1.935, 3.869, 3.42], [0.0, 3.869, 4.788], [0.0, 7.738, 4.788], [-3.869, 3.869, 4.788], [-3.869, 7.738, 4.788], [0.0, 0.0, 4.788], [-0.017, 5.797, 6.15], [-3.849, 1.923, 6.163], [-3.918, 5.821, 6.142], [-3.86, 9.658, 6.158], [-0.014, 1.95, 6.166], [-1.986, 5.806, 7.486], [1.927, 5.808, 7.512], [-1.913, 9.636, 7.532], [-5.837, 5.865, 7.557], [-1.927, 1.914, 7.569], [-5.782, 3.878, 8.802], [-2.085, 3.898, 8.889], [1.966, 7.696, 8.91], [-1.906, 7.685, 8.918], [1.901, 3.93, 8.997], [-0.22, 4.43, 10.164], [-3.752, 11.307, 10.207], [0.037, 7.484, 10.348], [-4.008, 4.002, 10.382], [-3.781, 7.678, 10.39], [-0.471, 9.651, 11.609], [-0.353, 1.298, 11.963], [1.459, 3.564, 11.943], [-2.876, 9.779, 12.112], [-4.359, 5.814, 12.129], [-2.099, 5.397, 12.226], [2.488, 6.296, 12.211], [0.22, 5.771, 12.262], [1.402, 8.364, 12.45], [-1.086, 3.317, 12.483], [-5.856, 4.167, 12.62], [-3.56, 7.797, 12.979], [0.911, 2.17, 13.964], [-0.518, 9.387, 14.005], [3.419, 7.422, 14.046], [-3.036, 4.223, 14.089], [2.151, 4.855, 14.096], [-1.702, 6.793, 14.099], [-1.742, 1.95, 14.721], [0.838, 7.182, 14.742], [-0.418, 4.479, 14.732], [-4.318, 6.443, 14.857], [-2.979, 9.074, 14.869], [-5.597, 3.858, 14.868], [2.79, 6.18, 16.34], [-1.065, 8.079, 16.355], [1.47, 3.538, 16.324], [-2.352, 5.491, 16.298], [0.196, 0.994, 16.342], [-3.662, 2.883, 16.307], [0.215, 5.814, 17.033], [-3.676, 7.754, 17.068], [-1.081, 3.249, 17.031], [-4.955, 5.158, 17.073], [1.489, 8.4, 17.055], [-2.362, 10.353, 17.099], [2.134, 4.858, 18.598], [-1.729, 6.772, 18.605], [0.833, 2.252, 18.601], [-3.017, 4.19, 18.593], [3.425, 7.438, 18.614], [-0.428, 9.363, 18.62], [-0.457, 4.524, 19.331], [-4.31, 6.448, 19.345], [-1.735, 1.945, 19.346], [-5.603, 3.869, 19.365], [0.854, 7.112, 19.345], [-3.023, 9.037, 19.359], [1.5, 3.58, 20.893], [-2.393, 5.493, 20.894], [0.213, 1.017, 20.885], [-3.668, 2.904, 20.91], [2.762, 6.102, 20.905], [-1.072, 8.079, 20.928], [-1.067, 3.269, 21.607], [-4.946, 5.19, 21.636], [1.517, 8.408, 21.628], [-2.367, 10.308, 21.624], [0.195, 5.802, 21.615], [-3.672, 7.756, 21.634]]}}], "notes_on_the_results": {"notes": ["in cells 1, 2 and 3 the two interfaces together are rich in the semiconductor's anions, as the search could choose among a face's endings and add atoms; a real contact with fewer to draw on could have another barrier", "in 2 of its 3 cells the two crystals have mixed, so the interface isn't abrupt: the barrier there is that of the mixed layer found, and not of the contact's own crystal and face, and the interface energy includes the heat of that reaction, as far as this thin cell and short search let it go", "the search could add or remove atoms at the chemical potentials given, as if from a reservoir, and the interface energy includes what that gained; had the two crystals been their only source, with pure elements left over, the same cells would give 1.63 J/m², or less if those elements reacted in turn"]}, "run_times": ["structure search with the learned potential PET-MAD, 8 runs (94 to 215 atoms): 450 to 1,377 s each on 16 vCPUs (AMD EPYC).", "r²SCAN relaxation in our DFT code, 3 runs (96 to 181 atoms): 90 to 640 s each on 16 vCPUs (AMD EPYC, Intel Xeon).", "r²SCAN single point in our DFT code (181 atoms): 2,458 s on 16 vCPUs (Intel Xeon).", "r²SCAN single point in our DFT code, 2 runs (96 to 157 atoms): 83 to 163 s each on 16 vCPUs (AMD EPYC)."]}